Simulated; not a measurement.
{"formula": "C16H13ClO2S", "space_group": "P-1", "property": "point defect", "of": {"defect": "S vacancy"}, "method": {"name": "r²SCAN+rVV10 supercell at one k-point, searched from several starting structures in PBEsol, corrected for its size, and set against HSE06's band edges", "program": "VASP 6.6.1, with our DFT code for the band edges and the permittivity, and pydefect 0.10.1 for the correction", "known_error": "Seven anion vacancies' levels were 0.6 eV from measured ones on average; formation energies were 0.5 eV off for Schottky and Frenkel pairs, nearly all in halides, and a like calculation of neutral oxygen vacancies was 0.8 eV off."}, "notes": ["Charges from +2 to −2 were calculated, in a supercell of 132 atoms whose images lie 9.2 Å apart. There, at one mean-value k-point, away from Γ, VASP relaxed 15 defect structures with PBEsol, and then, with r²SCAN+rVV10, the best at each charge that the defect held. A relaxation stops, often at its first step in the second functional, once it is predicted to gain under 4 meV more in the first or 8 meV in the second, and that gain is counted. One that runs out of steps may have up to 50 meV left. The size correction (after Kumagai and Oba) uses a static permittivity of 2.6 to 4.7 by axis.", "Only the nearest neighbours are listed, so longer bonds may be left out.", "The remaining notes are on the crystal's structure and ground state.", "In a crystal of molecules, the gap in r²SCAN+rVV10 was typically 35 to 45% narrower than by G₀W₀ in our tests."], "caution": "Some of these results are doubtful; see the notes after them.", "values": {"stable_charges": null, "transition_levels": null, "formation_energy_with_fermi_level_at_valence_band_top_eV": null, "formation_energy_with_fermi_level_in_mid_gap_eV": null}, "structure": {"cell": {"a": 8.394, "b": 7.443, "c": 10.994, "alpha": 90, "beta": 96.54, "gamma": 109.34}, "sites": [["C", "2i", -0.0142, 0.245, 0.4682], ["C", "2i", 0.0031, 0.2308, 0.2455], ["C", "2i", 0.0694, 0.8421, 0.8712], ["C", "2i", 0.0867, 0.8325, 0.6537], ["C", "2i", 0.0817, 0.7493, 0.4241], ["C", "2i", 0.0581, 0.3408, 0.6684], ["C", "2i", 0.0757, 0.3859, 0.7936], ["C", "2i", 0.2325, 0.9773, 0.8923], ["C", "2i", 0.248, 0.9718, 0.6743], ["C", "2i", 0.2031, 0.3881, 0.6072], ["C", "2i", 0.2395, 0.4768, 0.8498], ["C", "2i", 0.3101, 0.0487, 1.0197], ["C", "2i", 0.3203, 0.0416, 0.7919], ["C", "2i", 0.3195, 0.0395, 0.3364], ["C", "2i", 0.3662, 0.4789, 0.663], ["C", "2i", 0.3831, 0.5239, 0.7875], ["H", "2i", 0.0332, 0.644, 0.1562], ["H", "2i", -0.0005, 0.2113, 0.0514], ["H", "2i", 0.1266, 0.3418, 0.2593], ["H", "2i", 0.2388, 0.128, 0.0599], ["H", "2i", 0.2201, 1.0181, 0.2597], ["H", "2i", 0.3171, 0.0296, 0.5978], ["H", "2i", 0.3056, 0.1362, 0.4057], ["H", "2i", 0.4415, 0.1421, 1.0218], ["H", "2i", 0.3077, 0.9294, 0.0784], ["H", "2i", 0.4453, 0.1497, 0.8048], ["H", "2i", 0.4457, 0.0936, 0.3066], ["H", "2i", 0.4922, 0.4082, 0.1628], ["H", "2i", 0.5232, 0.4914, 0.3855], ["O", "2i", 0.1598, 0.3288, 0.4867], ["O", "2i", 0.3088, 0.6839, 0.301], ["S", "2i", 0.2987, 0.8122, 0.4026], ["Cl", "2i", 0.268, 0.5378, 1.006]], "relaxed_in": "r²SCAN+rVV10", "starting_structure": "a measured one from the Crystallography Open Database"}, "ground_state": {"method": "r²SCAN+rVV10", "program": "our DFT code", "energy_above_hull_meV_per_atom": 219, "magnetic_order": "none"}, "notes_on_the_results": {"notes": ["The band edges are HSE06's, by our DFT code, 3.5 eV apart. Aligned by the mean electrostatic potential, HSE06's valence-band top lies 0.32 eV below r²SCAN+rVV10's, and its conduction-band bottom 0.32 eV above r²SCAN+rVV10's, whose gap is 2.84 eV with the supercell's settings. Unless it is said below, a deep level stays put while those edges move, so its depth changes by that edge's shift.", "The defect's levels aren't settled, since at a charge of 0 a run didn't finish or didn't settle, and at a charge of +2 the whole cell rearranged. Started from the same rearrangement, the perfect supercell gains nothing that matters in PBEsol, so the rearrangement is the defect's own, and reaches too far for this cell.", "The study goes on without counting those runs of the defect, so none of the numbers below is settled. That leaves no calculated state at a charge of +2, though one there may be stable. It may lie far lower, so any formation energy below may be far too high, and any charge beyond those that were calculated is a guess. The states that are counted give no level in the gap.", "At a charge of 0, one O atom nearby moves 1.8 Å, into the empty site, and then has 2 C at 1.37 to 1.44 Å.", "Formation energy, not settled: 0.08 eV with the Fermi level in mid-gap (0.08 eV at the valence-band top and 0.08 eV at the conduction-band bottom), with a chemical potential, counted from the element at 0 K, of 0.00 eV for S, in equilibrium with elemental C, elemental S and solid CH₄ from the Materials Project. By these energies the crystal can't form from Cl₂, H₂ and O₂ at 1000 K and 1 bar (−1.20 eV for Cl, −0.71 eV for H and −1.10 eV for O), so, of the growths that its competing phases allow, the one that needs the least of those gases is taken, whether or not it is the best. These energies put the crystal 219 meV per atom above its competing phases of other formulas, so it is taken as level with them, which narrows the chemical potentials' range or fixes them.", "At a charge of +2 and 0 at least one starting structure didn't settle, or rearranged the whole cell, and is left out.", "The remaining notes are on the crystal's structure and ground state.", "The crystal's relaxation moved far from the starting structure.", "Its volume ends 6% smaller and its cell's b ends 8% shorter than in the measured structure from which it began. The calculation leaves out thermal and zero-point expansion."]}, "run_times": {"this_property": ["Our DFT code, r²SCAN single point, 2 runs (66 atoms): 13 s (18 k-points) and 26 s (60 k-points) on 16 vCPUs (Intel Xeon).", "Our DFT code, r²SCAN single point with band energies, 4 runs (66 atoms): from 11 s (40 k-points, bands at 4 k-points) to 43 s (18 k-points, bands at 96 k-points) on 16 vCPUs, summing to 91 s.", "Our DFT code, HSE06 single point with band energies (66 atoms, 18 k-points, bands at 2 k-points): 4.5 min on 32 vCPUs (Intel Xeon).", "Our DFT code, r²SCAN DFPT Γ-point phonons, permittivity and Born charges with their ground state (66 atoms, 24 k-points, further k-points of its own for the field's response): 3.0 min on 16 vCPUs (AMD EPYC).", "pydefect, finite-size charge corrections, 19 runs: 2 to 4 s each on 4 vCPUs, summing to 57 s.", "Its runs, timed or not, include those on the perfect crystal, and any on an element, but not those behind its hull of competing phases."]}}